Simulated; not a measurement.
{"formula": "ScZrPSe", "space_group": "R3m", "property": "electric field gradients and quadrupole couplings", "method": {"name": "r²SCAN", "program": "dft", "known_error": "In our tests on 74 crystals, 83 quadrupole couplings of various elements lay typically 10% from the measured ones, and within 25% four times in five, though small ones can be far off."}, "notes": ["The gradients are for atoms at rest. Vzz is the tensor's principal value of largest size. A coupling is the size of eQVzz/h, for the isotope's tabulated quadrupole moment Q (Stone, IAEA, INDC(NDS)-0833, 2021)."], "caution": "Some of these results are doubtful; see the notes after them.", "values": {"sites": {"Sc": {"Vzz_1e21_V_per_m2": 0.05, "asymmetry": 0.0, "Vzz_axis": "along c", "isotope": "45Sc", "quadrupole_coupling_size_MHz": 0.26, "highest_NQR_line_MHz": 0.056}, "Zr": {"Vzz_1e21_V_per_m2": 0.22, "asymmetry": 0.0, "isotope": "91Zr", "quadrupole_coupling_size_MHz": 0.955, "highest_NQR_line_MHz": 0.286}, "P": {"Vzz_1e21_V_per_m2": 0.49, "asymmetry": 0.0}, "Se": {"Vzz_1e21_V_per_m2": 3.37, "asymmetry": 0.0}}}, "structure": {"cell": {"a": 3.722, "c": 19.711}, "sites": [["Sc", "3a", 0, 0, 0], ["Zr", "3a", 0, 0, 0.1893], ["P", "3a", 0, 0, 0.5943], ["Se", "3a", 0, 0, 0.763]], "relaxed_in": "r²SCAN", "starting_structure": "a calculated one from the Alexandria database"}, "ground_state": {"method": "r²SCAN", "program": "dft", "energy_above_hull_meV_per_atom": 74, "magnetic_order": "none"}, "notes_on_the_results": {"notes": ["At Sc, a coarser mesh of k-points changes the gradient by 11%.", "At Zr, P and Se, a coarser mesh of k-points may change the gradient by up to a quarter, or by 0.04 × 10²¹ V/m² where it is small."]}, "run_times": {"this_property": ["r²SCAN single point with electric field gradients (4 atoms, 13,500 k-points): 29 s on 16 vCPUs (AMD EPYC).", "r²SCAN single point with electric field gradients (4 atoms, 5,324 k-points): 37 s on 4 vCPUs (AMD EPYC).", "Together these used 10 vCPU-minutes."]}}